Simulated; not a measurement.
{"formula": "Cs2Pt(CN)4Br2", "space_group": "C2/c", "property": "spin–orbit splittings at the band edges", "method": {"name": "r²SCAN with spin–orbit coupling", "program": "dft", "known_error": "In our tests on 11 semiconductors with no atom heavier than tellurium, r²SCAN's split-off energies were typically 5% under the measured ones (in Carrier and Wei, arXiv:cond-mat/0403409), while its gaps are usually too narrow, and its spin splittings have had only one test against measurement (Sakano et al., arXiv:1205.3005)."}, "notes": ["The bands, and so the gap, were made self-consistent with spin–orbit coupling, with no atom moved.", "The crystal has an inversion, which with time reversal keeps every level twofold, so no band's spins are split.", "Coordinates of k are in the reciprocal axes of the conventional cell.", "The remaining notes are on the crystal's structure and ground state.", "In our tests on compounds of Rh, Ir, Pd, Pt or Au with oxygen or a halogen, the gap in r²SCAN was typically 30 to 50% narrower than HSE06's, which may itself be too wide.", "With spin–orbit coupling a gap in r²SCAN is usually too narrow, so it needn't be nearer the real one than the gap without."], "structure": {"cell": {"a": 18.76, "b": 7.182, "c": 12.767, "beta": 132.6}, "sites": [["Cs", "8f", 0.1859, 0.4918, 0.0389], ["Pt", "4a", 0, 0, 0], ["C", "8f", 0.0643, 0.1699, 0.6673], ["C", "8f", 0.1182, 0.0196, 0.5274], ["N", "8f", 0.1046, 0.2676, 0.7649], ["N", "8f", 0.1875, 0.0363, 0.5458], ["Br", "8f", 0.0707, 0.2779, 0.1615]], "relaxed_in": "r²SCAN", "starting_structure": "a calculated one from the Open Quantum Materials Database"}, "values": {"r²SCAN_gap_without_the_coupling_eV": 2.57, "r²SCAN_gap_with_the_coupling_eV": 2.46, "valence_top_at": "zone-boundary point k = (0.5, 0.5, 0)", "conduction_bottom_at": "Γ", "valence_spin_splitting_meV": 0, "valence_spin_splitting_coefficient_α_eV_Å": 0, "conduction_spin_splitting_meV": 0, "conduction_spin_splitting_coefficient_α_eV_Å": 0}, "ground_state": {"method": "r²SCAN", "program": "dft", "energy_above_hull_meV_per_atom": 331, "magnetic_order": "none"}, "notes_on_the_results": {"notes": ["Without the coupling, the valence edge at the zone-boundary point k = (0.5, 0.5, 0) has three levels within 157 meV. With it, the second pair of levels there lies 106 meV lower than the first, and the third 406 meV lower. The closest fit to one threefold level has a split-off energy of 334 meV. That doesn't count as a value, since without the coupling another level lies only 192 meV beyond them, and may be among those pairs.", "Without the coupling, the conduction edge isn't a threefold level that lies clear of the other bands, so it gets no split-off energy."]}, "run_times": {"this_property": ["r²SCAN+SOC single point with band energies (26 atoms, 24 k-points, with a search for the band edges over many further k-points): 16 s on 16 vCPUs (AMD EPYC)."]}}